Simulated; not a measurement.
{"formula": "LaPdCu2", "space_group": "Cmcm", "property": "orbital make-up of the electronic states", "method": {"name": "r²SCAN, with Löwdin's projections of the states", "program": "our DFT code", "known_error": "In our tests on 61 crystals, our DFT code and VASP agreed within 0.05 eV on a centre and 1 point on a share nine times in ten, but another choice of orbitals often changes a share by 10 to 60% of itself, and typically moves a centre by 0.1 eV, or by 0.3 for an early metal's d and 0.7 for a metal's p."}, "notes": ["Our DFT code projects the states on free atoms' orbitals, made orthogonal by Löwdin's method, and our own script averages over energy, so counts and shares are approximate.", "A shell's centre is the mean energy of the middle 80% of its filled states, over all its element's atoms, and its marks are the means around their 10% and 90% points. Its count includes its share of the bonds, so a formally empty shell has one too.", "Energies are from the Fermi level, and states are counted down to −12 eV, or −17 for La 5d. A shell may have gaps between its marks, so its centre is a mean and needn't be a level. Weight in a distant band can pull a mark far out, and the centre too.", "Densities of states are of both spins, and are converged to about 5%, except beside narrow peaks and in dips. Those at the Fermi level are averaged over about 0.1 eV, so beside a steep edge they take in its tail.", "The rest of the states lies in shells that aren't named, such as most elements' outer s, or in no orbital, as between the atoms. Most metals' empty p shells aren't projected on, so their neighbours' counts and shares take in part of that weight.", "The d shell of La is wide enough to take in part of the neighbours' states, so its weight in the filled states and at the Fermi level can be too high.", "The f shell of La is empty in the free atom, so its count is mixed in from other states, and its weight in the filled states and at the Fermi level depends much on the projection."], "values": {"filled_shells": {"La 5d": {"electrons_per_atom": 2.3, "centre_eV": -2.63, "lower_mark_eV": -4.9, "upper_mark_eV": -0.4}, "La 4f": {"electrons_per_atom": 0.2, "centre_eV": -2.3, "lower_mark_eV": -4.1, "upper_mark_eV": -0.3}, "Pd 4d": {"electrons_per_atom": 9.3, "centre_eV": -3.19, "lower_mark_eV": -4.4, "upper_mark_eV": -1.7}, "Cu 3d": {"electrons_per_atom": 9.7, "centre_eV": -2.83, "lower_mark_eV": -3.9, "upper_mark_eV": -1.9}}, "states_at_the_fermi_level_per_eV_per_atom": 0.4, "mean_states_per_eV_per_atom_in_ranges_from_the_fermi_level": {"−1.5 to 0 eV": 0.47, "−0.3 to 0 eV": 0.36, "0 to 0.3 eV": 0.46, "0 to 1.5 eV": 0.6}, "shares_at_the_fermi_level_percent": {"La 5d": 41, "Pd 4d": 9, "Cu 3d": 9, "La 4f": 5, "the rest": 36}, "states_at_the_fermi_level_per_eV_per_atom_of_its_element": {"La 5d": 0.66, "La 4f": 0.079, "Pd 4d": 0.15, "Cu 3d": 0.073}}, "structure": {"cell": {"a": 4.401, "b": 9.954, "c": 6.737}, "sites": [["La", "4c", 0, 0.0897, 0.25], ["Pd", "4c", 0, 0.7968, 0.25], ["Cu", "8f", 0, 0.38, 0.0662]], "relaxed_in": "r²SCAN", "starting_structure": "a calculated one from the Alexandria database"}, "ground_state": {"method": "r²SCAN", "program": "our DFT code", "energy_above_hull_meV_per_atom": 58, "magnetic_order": "none"}, "notes_on_the_results": {"notes": ["Within 1.5 eV of the Fermi level the density of states, per eV and atom and averaged over about 0.1 eV, is highest (0.83) at +1.40 eV. Within 1.5 eV of the Fermi level it is lowest (0.33) at −0.25 eV."]}, "run_times": {"this_property": ["Our DFT code, r²SCAN single point with density of states (8 atoms, 486 k-points, 2,560-point k-mesh for the density of states): 38 s on 16 vCPUs (AMD EPYC)."]}}